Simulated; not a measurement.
{"formula": "GeO", "space_group": "P2_12_12_1", "property": "lattice thermal conductivity", "of": {"temperature_K": 300}, "method": {"name": "the phonons' Boltzmann equation with three-phonon, four-phonon and isotope scattering, and wave-like tunnelling between branches, on forces from r²SCAN", "program": "The DFT code, phono3py 4.13 and FourPhonon 1.3, with our own scripts for the force constants", "known_error": "In our test of r²SCAN near 300 K on 44 crystals that are bonded in three dimensions, it lay typically 13% above single crystals' measured values and 50% above polycrystals', and one in ten was off by a factor of 2."}, "notes": ["The conductivity is a mean over directions, for the perfect lattice as it is at 0 K, whether or not that survives to this temperature.", "The force constants were fitted to the forces in 86 randomly displaced supercells, with Born charges found by perturbation theory with r²SCAN.", "The strongest bonds set the cubic forces' share, which says little of a loosely held atom.", "The carriers' medians are weighted by the heat that each mode carries, and that of the free path needn't be the product of the other two. These medians follow whichever modes still carry the heat, so more scattering can raise them.", "Branches are counted from the lowest at each wavevector.", "The phonons' mesh has 495 wavevectors, and a listed mode's share of the heat is that of all its equivalent wavevectors together. The modes nearest Γ also stand for the longer waves that the mesh misses, so their shares, and those of the lowest frequencies, depend on the mesh.", "Tunnelling between branches is in the conductivity, and is left out of the shares of the heat and of the medians.", "An element's sites are numbered in the order in which the structure lists them.", "Wavevectors q are in the reciprocal axes of the conventional cell.", "The remaining notes are on the crystal's structure and ground state.", "The gap in r²SCAN is typically 20 to 30% too narrow, by our tests."], "caution": "The crystal's structure or ground state is in some doubt; see the notes after the results.", "values": {"conductivity_W_per_m_K": 2.6, "conductivity_by_axis_W_per_m_K": {"a": 2.7, "b": 2.6, "c": 2.6}, "isotopically_pure_conductivity_W_per_m_K": 2.7, "conductivity_in_100_nm_grains_W_per_m_K": 2.0, "conductivity_by_axis_within_one_100_nm_grain_W_per_m_K": {"a": 2.1, "b": 1.9, "c": 2.1}, "frequency_below_which_heat_is_carried_in_100_nm_grains_cm-1": {"50%": 55, "90%": 183}, "percent_of_heat_by_the_lowest_three_branches_in_100_nm_grains": 52, "lattice_thermal_diffusivity_mm2_per_s": 1.2, "isochoric_heat_capacity_MJ_per_m3_K": 2.22, "heat_carriers": {"median_free_path_nm": 18, "median_speed_km_per_s": 1.9, "median_lifetime_ps": 9.4, "percent_of_heat_capacity_that_carries_half_the_heat": 1.4}, "frequency_below_which_heat_is_carried_cm-1": {"50%": 45, "90%": 153}, "percent_of_heat_by_frequency_cm-1": {"0 to 50": 55, "50 to 100": 29, "100 to 150": 6, "150 to 200": 3, "200 to 250": 2, "250 to 300": 1, "over 300": 4}, "percent_of_heat_by_branch": {"1": 19, "2": 21, "3": 22, "4": 6, "5": 9, "6": 4, "7 to 48": 20}, "modes_that_carry_the_most_heat": [{"branch": 2, "at": "q = (0, 1/9, 0)", "equivalent_wavevectors": 2, "frequency_cm-1": 18, "speed_km_per_s": 2.5, "lifetime_ps": 82, "percent_of_heat": 3.0}, {"branch": 3, "at": "q = (1/11, 0, 0)", "equivalent_wavevectors": 2, "frequency_cm-1": 22, "speed_km_per_s": 3.4, "lifetime_ps": 49, "percent_of_heat": 2.8}, {"branch": 2, "at": "q = (1/11, 1/9, 0)", "equivalent_wavevectors": 4, "frequency_cm-1": 23, "speed_km_per_s": 2.2, "lifetime_ps": 49, "percent_of_heat": 2.2}, {"branch": 2, "at": "q = (0, 0, 1/5)", "equivalent_wavevectors": 2, "frequency_cm-1": 15, "speed_km_per_s": 2.0, "lifetime_ps": 110, "percent_of_heat": 2.1}, {"branch": 3, "at": "q = (0, 1/9, 1/5)", "equivalent_wavevectors": 4, "frequency_cm-1": 37, "speed_km_per_s": 3.0, "lifetime_ps": 23, "percent_of_heat": 1.9}, {"branch": 3, "at": "q = (1/11, 1/9, 1/5)", "equivalent_wavevectors": 8, "frequency_cm-1": 40, "speed_km_per_s": 2.8, "lifetime_ps": 15, "percent_of_heat": 1.9}, {"branch": 1, "at": "q = (0, 0, 1/5)", "equivalent_wavevectors": 2, "frequency_cm-1": 6, "speed_km_per_s": 2.0, "lifetime_ps": 93, "percent_of_heat": 1.8}, {"branch": 3, "at": "q = (0, 1/9, 0)", "equivalent_wavevectors": 2, "frequency_cm-1": 22, "speed_km_per_s": 2.9, "lifetime_ps": 33, "percent_of_heat": 1.7}], "heat_capacity_weighted_anharmonic_linewidth_percent_of_frequency": 2.8, "cubic_forces_at_classical_thermal_displacements_percent_of_harmonic": 18, "four_phonon_percent_of_heat_carrying_phonons_scattering": 6, "tunnelling_percent_of_conductivity": 9}, "structure": {"cell": {"a": 4.622, "b": 5.033, "c": 10.605}, "sites": [["Ge", "4a", 0.1152, 0.0017, 0.4859], ["Ge", "4a", 0.2163, 0.7164, 0.7533], ["O", "4a", 0.013, 0.5307, 0.1889], ["O", "4a", 0.2127, 0.6589, 0.9364]], "relaxed_in": "r²SCAN", "starting_structure": "a calculated one from the Alexandria database"}, "ground_state": {"method": "r²SCAN", "program": "dft", "energy_above_hull_meV_per_atom": 190, "magnetic_order": "none"}, "notes_on_the_results": {"notes": ["The conductivity would be 7% higher without four-phonon scattering, and 2% lower in the relaxation-time approximation.", "Our own correction for the longest sound waves, which phono3py's mesh samples poorly, gives 11% of the conductivity.", "The grains' walls are taken to scatter every phonon. The conductivity in grains includes 0.24 W/(m K) of tunnelling, which was calculated again with the walls' scattering added to the modes' widths. The values by axis within one grain include tunnelling.", "Tunnelling isn't calculated again for the mean values without four-phonon scattering and with one isotope of each element, but is held at 0.24 W/(m K).", "By the fitted force constants, the lowest optical mode at Γ is 38 cm⁻¹, with 83% of its kinetic energy on Ge (42% on Ge2 and 41% on Ge1) and 17% on O; and the lowest mode of the waves that double the cell, at q = (0, 0, 1/2), is 22 cm⁻¹, moving the atoms mostly along a, with 84% of its kinetic energy on Ge (42% on Ge1 and 42% on Ge2) and 16% on O. Under 40 cm⁻¹ the fit can be off by tens of cm⁻¹, and can hide a weak instability. A mode can be low because its atoms are heavy, so these shares needn't show which atom is held most loosely.", "A separate calculation of its harmonic spectrum, by frozen waves, found no imaginary mode at its own wavevectors.", "The remaining notes are on the crystal's structure and ground state.", "Another structure of this formula, one built by analogy with a form of PbO, in space group Pca2_1, whose strongest bonds, judged by their lengths, form layers, lies 47 meV per atom below the crystal."]}, "run_times": {"this_property": ["Drawing of randomly displaced supercells: 1 s on 4 vCPUs (AMD EPYC).", "r²SCAN single point, 43 runs: from 7 s (64 atoms, 8 k-points) to 44 s (80 atoms, 12 k-points) on 16 vCPUs, summing to 12 min.", "r²SCAN single point, 45 runs: from 18 s (48 atoms, 12 k-points) to 1.7 min (64 atoms, 12 k-points) on 4 vCPUs, summing to 36 min.", "r²SCAN single point, 2 runs (80 atoms, 12 k-points): 3 s each on one H100 GPU.", "r²SCAN DFPT permittivity and Born charges with their ground state (16 atoms, 100 k-points, further k-points of its own for the field's response): 4.9 min on 4 vCPUs (Intel Xeon Platinum 8124M).", "phono3py and FourPhonon, phonon Boltzmann transport with three-phonon scattering and randomly sampled four-phonon processes, after a fit of force constants to given forces (16 atoms, 495 three-phonon q-points): 5.0 min on 16 vCPUs (AMD EPYC).", "Together these used 7.4 vCPU-hours and 7 s of an H100."]}}